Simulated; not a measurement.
{"formula": "La2NiPd3Ge4", "space_group": "P-4m2", "property": "electric field gradients and quadrupole couplings", "method": {"name": "r²SCAN", "program": "our DFT code", "known_error": "In our tests on 74 crystals, 83 quadrupole couplings of various elements lay typically 10% from the measured ones, and within 25% four times in five, though small ones can be far off."}, "notes": ["The gradients are for atoms at rest. Vzz is the tensor's principal value of largest size. A coupling is the size of eQVzz/h, for the isotope's tabulated quadrupole moment Q (Stone, IAEA, INDC(NDS)-0833, 2021). A site's number counts its element's sites in the structure's order.", "The gradient at Ni is less sure than the known error says. In our repeats of gradients over 0.3 × 10²¹ V/m² that passed our other checks, our DFT code's and VASP's sizes differed by over a quarter at 17 of 48 sites of Ni and 12 of 44 of Ir, against 4% of all others."], "caution": "Some of these results are doubtful; see the notes after them.", "values": {"sites": {"La": {"Vzz_1e21_V_per_m2": 3.48, "asymmetry": 0.03, "Vzz_axis": "along c (towards a neighbouring Ge)", "isotope": "139La", "quadrupole_coupling_size_MHz": 17.3, "highest_NQR_line_MHz": 3.71}, "Ni": {"Vzz_1e21_V_per_m2": -0.08, "asymmetry": 0.0, "isotope": "61Ni", "quadrupole_coupling_size_MHz": 0.325, "highest_NQR_line_MHz": 0.162}, "Pd1": {"Vzz_1e21_V_per_m2": 3.54, "asymmetry": 0.0, "isotope": "105Pd", "quadrupole_coupling_size_MHz": 56.4, "highest_NQR_line_MHz": 16.9}, "Pd2": {"Vzz_1e21_V_per_m2": -0.18, "asymmetry": 0.44, "isotope": "105Pd", "quadrupole_coupling_size_MHz": 2.89, "highest_NQR_line_MHz": 0.838}, "Ge1": {"Vzz_1e21_V_per_m2": -10.2, "asymmetry": 0.0, "isotope": "73Ge", "quadrupole_coupling_size_MHz": 48.1, "highest_NQR_line_MHz": 8.02}, "Ge2": {"Vzz_1e21_V_per_m2": -10.5, "asymmetry": 0.0, "isotope": "73Ge", "quadrupole_coupling_size_MHz": 50.0, "highest_NQR_line_MHz": 8.33}, "Ge3": {"Vzz_1e21_V_per_m2": 1.27, "asymmetry": 0.99, "isotope": "73Ge", "quadrupole_coupling_size_MHz": 6.02, "highest_NQR_line_MHz": 0.919}}}, "structure": {"cell": {"a": 4.353, "c": 10.029}, "sites": [["La", "2g", 0, 0.5, 0.248], ["Ni", "1a", 0, 0, 0], ["Pd", "1b", 0.5, 0.5, 0], ["Pd", "2g", 0, 0.5, 0.6289], ["Ge", "1c", 0.5, 0.5, 0.5], ["Ge", "1d", 0, 0, 0.5], ["Ge", "2g", 0, 0.5, 0.8801]], "relaxed_in": "r²SCAN", "starting_structure": "a calculated one from the Alexandria database"}, "ground_state": {"method": "r²SCAN", "program": "our DFT code", "energy_above_hull_meV_per_atom": 37, "magnetic_order": "none"}, "notes_on_the_results": {"notes": ["The gradient at Pd1 and Pd2 is what is left of large parts that cancel. In our repeats of gradients over 0.3 × 10²¹ V/m² that passed our other checks, our DFT code's and VASP's sizes differed by over a quarter at 3 of 36 sites of Pd and 12 of 55 of Pt.", "At Ni, Pd1, Pd2, Ge1, Ge2 and Ge3, a coarser mesh of k-points may change the gradient by up to a quarter, or by 0.04 × 10²¹ V/m² where it is small.", "Where the asymmetry is near 1, Vzz's sign and axis say little."]}, "run_times": {"this_property": ["Our DFT code, r²SCAN single point with electric field gradients (10 atoms, 2,028 k-points): 33 s on 16 vCPUs (AMD EPYC).", "Our DFT code, r²SCAN single point with electric field gradients (10 atoms, 968 k-points): 55 s on 4 vCPUs (AMD EPYC).", "Together these used 12 vCPU-minutes."]}}